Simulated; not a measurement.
{"formula": "GeBr3Cl", "space_group": "Pmn2_1", "property": "refractive index and optical absorption", "method": {"name": "r²SCAN+rVV10 by independent particles, moved to HSE06's gap, without excitons, local fields, phonons or spin–orbit coupling", "program": "dft", "known_error": "In our tests on three crystals of molecules or rare-gas atoms the refractive index was 6 to 9% too high, partly because their relaxed cells are denser than the measured ones."}, "notes": ["The onsets rest on HSE06's gap, which is too narrow in such crystals, and leave out excitons, which lower a real edge and so take back much of that error, or reverse it. In our two tests, that gap lay 0.3 and 0.4 eV above the measured edge of absorption.", "Coordinates of k are in the reciprocal axes of the conventional cell.", "The remaining notes are on the crystal's structure and ground state.", "In a crystal of molecules, the gap in r²SCAN+rVV10 was typically 35 to 45% narrower than by G₀W₀ in our tests."], "caution": "The crystal's structure or ground state is in some doubt; see the notes after the results.", "structure": {"cell": {"a": 7.908, "b": 6.499, "c": 6.387}, "sites": [["Ge", "2a", 0, 0.1663, 0], ["Br", "2a", 0, 0.1868, 0.3557], ["Br", "4b", 0.2342, 0.3266, 0.8719], ["Cl", "2a", 0, 0.8543, 0.8986]], "relaxed_in": "r²SCAN+rVV10", "starting_structure": "a calculated one from the Alexandria database"}, "values": {"refractive_index_at_long_wavelengths": 1.82, "electronic_permittivity": 3.3, "refractive_index_at_589_nm": 1.86, "refractive_index_at_589_nm_by_polarisation": {"along a": 1.87, "along b": 1.83, "along c": 1.88}, "birefringence_at_long_wavelengths": 0.045, "birefringence_at_589_nm": 0.051, "abbe_number": 28, "onset_of_direct_absorption_at_1_per_μm_eV": 4.57, "onset_above_band_gap_eV": 0.2, "onset_of_direct_absorption_at_10_per_μm_eV": 4.72, "direct_absorption_at_589_nm_per_μm": 0, "efficiency_of_an_ideal_solar_cell_0.5_μm_thick_by_direct_absorption_percent": 0.0}, "ground_state": {"method": "r²SCAN+rVV10", "program": "dft", "energy_above_hull_meV_per_atom": 11, "magnetic_order": "none"}, "notes_on_the_results": {"notes": ["Every transition is moved up by 0.89 eV, which makes the least direct gap 4.42 eV, as in HSE06. The band gap in HSE06 is 4.37 eV, and without phonons nothing is absorbed between the two.", "The transition across r²SCAN+rVV10's least direct gap, at a point near k = (0.03, 0, 0.37), is weak: its Kane energy 2|p|²/m is 0.01 eV, as a mean over polarisations (0.03 along a, 0.00 along b and 0.00 along c). The first transition at that point whose mean Kane energy is 1 eV or more lies 0.79 eV higher.", "The polarisations' onsets lie close together: their spread, from where one reaches 1 per μm to where all do, is 0.07 eV.", "Up to 11 eV, the mean ε₂, smoothed by 0.1 eV, has peaks of 2.0 at 4.9 eV, 1.2 at 6.2 eV and 8.8 at 8.0 eV.", "The remaining notes are on the crystal's structure and ground state.", "The crystal's relaxation moved far from the starting structure."]}, "run_times": {"this_property": ["HSE06 single point with band energies (10 atoms, 3×3×3 k-mesh, bands at 11 k-points): 30 s on 16 vCPUs (Intel Xeon).", "r²SCAN+rVV10 single point with independent-particle optics (10 atoms, 54 k-points, 99 bands, k·p interpolation between the k-points): 83 s on 4 vCPUs (Intel Xeon).", "r²SCAN+rVV10 single point with independent-particle optics (10 atoms, 54 k-points, 1 k-point for the optics, 28 empty bands): 49 s on 4 vCPUs (Intel Xeon).", "Together these used 17 vCPU-minutes."]}}